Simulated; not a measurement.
{"series": "dissociative adsorption, as the strain changes (reaction: SiH₃CH₃(g) → SiH₂CH₃* + H*; crystal: Ge; face: (001)-2×1; cover of the other sites: none; at the two atoms of one dimer (bare Ge and bare Ge))", "what_changes": "the strain", "about": "These values are gathered from the members' own records, and the series may have further members that aren't given here. A pair of members is compared in the methods that have both. The methods disagree on it if two put it in opposite orders, each by more than any stated margin, and it's otherwise too close to tell if one is within that margin. Signs are counted likewise. A percentage is null where the mean size is within the margin. Agreement between methods doesn't show that they're right.", "quantities": [{"quantity": "the barrier from the lowest earlier minimum on the surface to the saddle, in eV", "methods_and_checks": ["Plane-wave PAW DFT on slabs in the DFT code, with no zero-point terms. A learned potential proposed the structures, r²SCAN+rVV10 converged them, and any other method is a single point on those. This sort of step missed our check against measurements. Against 3 measured activation energies of hydrides' and HCl's sticking on Si(001) and Ge(001), with zero-point terms added and the lowest of our mechanisms for each, r²SCAN+rVV10 was off by 0.33 eV on average (98% of their mean size), and too low in each. On the same structures the error was 0.26 eV (77%) in HSE06-D3(BJ), 0.21 eV (62%) in rev-vdW-DF2, 0.19 eV (57%) in RPBE. An apparent activation energy of sticking is only a rough measure of the saddle's energy from the gas. RPBE has no dispersion term, so can put a state that dispersion binds, as it does a large adsorbed molecule, far too high. The methods' agreement is therefore also counted without it."], "members": [{"member": "strained by −3.0% in its plane", "r²SCAN+rVV10": 0.66, "HSE06-D3(BJ)": 0.76, "rev-vdW-DF2": 0.78, "RPBE": 0.67}, {"member": "strained by −1.5% in its plane", "r²SCAN+rVV10": 0.64, "HSE06-D3(BJ)": 0.73, "rev-vdW-DF2": 0.76, "RPBE": 0.64}, {"member": "none", "r²SCAN+rVV10": 0.6, "HSE06-D3(BJ)": 0.72, "rev-vdW-DF2": 0.69, "RPBE": 0.5}, {"member": "strained by +1.5% in its plane", "r²SCAN+rVV10": 0.58, "HSE06-D3(BJ)": 0.7, "rev-vdW-DF2": 0.67, "RPBE": 0.48}], "agreement": {"margin": 0.03, "all methods but RPBE": {"on_each_member's_sign": {"agree": 4, "disagree": 0}, "on_each_pair's_order": {"agree": 2, "disagree": 0, "too_close_to_tell": 4}}, "all methods": {"on_each_member's_sign": {"agree": 4, "disagree": 0}, "on_each_pair's_order": {"agree": 2, "disagree": 0, "too_close_to_tell": 4}}, "HSE06-D3(BJ) against r²SCAN+rVV10": {"on_each_member's_sign": {"agree": 4, "disagree": 0}, "on_each_pair's_order": {"agree": 2, "disagree": 0, "too_close_to_tell": 4}, "mean_difference": 0.107, "mean_absolute_difference_as_percent_of_the_mean_size": 17.3, "mean_absolute_difference_in_changes_between_members_as_percent_of_their_mean_size": 39.3}, "rev-vdW-DF2 against r²SCAN+rVV10": {"on_each_member's_sign": {"agree": 4, "disagree": 0}, "on_each_pair's_order": {"agree": 4, "disagree": 0, "too_close_to_tell": 2}, "mean_difference": 0.105, "mean_absolute_difference_as_percent_of_the_mean_size": 16.9, "mean_absolute_difference_in_changes_between_members_as_percent_of_their_mean_size": 42.9}, "RPBE against r²SCAN+rVV10": {"on_each_member's_sign": {"agree": 4, "disagree": 0}, "on_each_pair's_order": {"agree": 4, "disagree": 0, "too_close_to_tell": 2}, "mean_difference": -0.0475, "mean_absolute_difference_as_percent_of_the_mean_size": 8.5, "mean_absolute_difference_in_changes_between_members_as_percent_of_their_mean_size": 153.6}}}, {"quantity": "the largest rise on the whole way from the reactants to the products, any desorption included, in eV", "methods_and_checks": ["Plane-wave PAW DFT on slabs in the DFT code, with no zero-point terms. A learned potential proposed the structures, r²SCAN+rVV10 converged them, and any other method is a single point on those. This sort of step missed our check against measurements. Against 3 measured activation energies of hydrides' and HCl's sticking on Si(001) and Ge(001), with zero-point terms added and the lowest of our mechanisms for each, r²SCAN+rVV10 was off by 0.33 eV on average (98% of their mean size), and too low in each. On the same structures the error was 0.26 eV (77%) in HSE06-D3(BJ), 0.21 eV (62%) in rev-vdW-DF2, 0.19 eV (57%) in RPBE. An apparent activation energy of sticking is only a rough measure of the saddle's energy from the gas. RPBE has no dispersion term, so can put a state that dispersion binds, as it does a large adsorbed molecule, far too high. The methods' agreement is therefore also counted without it."], "members": [{"member": "strained by −3.0% in its plane", "r²SCAN+rVV10": 0.66, "HSE06-D3(BJ)": 0.76, "rev-vdW-DF2": 0.78, "RPBE": 0.87}, {"member": "strained by −1.5% in its plane", "r²SCAN+rVV10": 0.64, "HSE06-D3(BJ)": 0.73, "rev-vdW-DF2": 0.76, "RPBE": 0.84}, {"member": "none", "r²SCAN+rVV10": 0.6, "HSE06-D3(BJ)": 0.72, "rev-vdW-DF2": 0.69, "RPBE": 0.77}, {"member": "strained by +1.5% in its plane", "r²SCAN+rVV10": 0.58, "HSE06-D3(BJ)": 0.7, "rev-vdW-DF2": 0.67, "RPBE": 0.73}], "agreement": {"margin": 0.03, "all methods but RPBE": {"on_each_member's_sign": {"agree": 4, "disagree": 0}, "on_each_pair's_order": {"agree": 2, "disagree": 0, "too_close_to_tell": 4}}, "all methods": {"on_each_member's_sign": {"agree": 4, "disagree": 0}, "on_each_pair's_order": {"agree": 2, "disagree": 0, "too_close_to_tell": 4}}, "HSE06-D3(BJ) against r²SCAN+rVV10": {"on_each_member's_sign": {"agree": 4, "disagree": 0}, "on_each_pair's_order": {"agree": 2, "disagree": 0, "too_close_to_tell": 4}, "mean_difference": 0.107, "mean_absolute_difference_as_percent_of_the_mean_size": 17.3, "mean_absolute_difference_in_changes_between_members_as_percent_of_their_mean_size": 39.3}, "rev-vdW-DF2 against r²SCAN+rVV10": {"on_each_member's_sign": {"agree": 4, "disagree": 0}, "on_each_pair's_order": {"agree": 4, "disagree": 0, "too_close_to_tell": 2}, "mean_difference": 0.105, "mean_absolute_difference_as_percent_of_the_mean_size": 16.9, "mean_absolute_difference_in_changes_between_members_as_percent_of_their_mean_size": 42.9}, "RPBE against r²SCAN+rVV10": {"on_each_member's_sign": {"agree": 4, "disagree": 0}, "on_each_pair's_order": {"agree": 4, "disagree": 0, "too_close_to_tell": 2}, "mean_difference": 0.182, "mean_absolute_difference_as_percent_of_the_mean_size": 29.4, "mean_absolute_difference_in_changes_between_members_as_percent_of_their_mean_size": 75.0}}}, {"quantity": "the saddle's energy from the gas, in eV", "methods_and_checks": ["Plane-wave PAW DFT on slabs in the DFT code, with no zero-point terms. A learned potential proposed the structures, r²SCAN+rVV10 converged them, and any other method is a single point on those. This sort of step missed our check against measurements. Against 3 measured activation energies of hydrides' and HCl's sticking on Si(001) and Ge(001), with zero-point terms added and the lowest of our mechanisms for each, r²SCAN+rVV10 was off by 0.33 eV on average (98% of their mean size), and too low in each. On the same structures the error was 0.26 eV (77%) in HSE06-D3(BJ), 0.21 eV (62%) in rev-vdW-DF2, 0.19 eV (57%) in RPBE. An apparent activation energy of sticking is only a rough measure of the saddle's energy from the gas. RPBE has no dispersion term, so can put a state that dispersion binds, as it does a large adsorbed molecule, far too high. The methods' agreement is therefore also counted without it."], "members": [{"member": "strained by −3.0% in its plane", "r²SCAN+rVV10": 0.16, "HSE06-D3(BJ)": 0.13, "rev-vdW-DF2": 0.38, "RPBE": 0.87}, {"member": "strained by −1.5% in its plane", "r²SCAN+rVV10": 0.13, "HSE06-D3(BJ)": 0.11, "rev-vdW-DF2": 0.35, "RPBE": 0.84}, {"member": "none", "r²SCAN+rVV10": 0.09, "HSE06-D3(BJ)": 0.08, "rev-vdW-DF2": 0.31, "RPBE": 0.77}, {"member": "strained by +1.5% in its plane", "r²SCAN+rVV10": 0.06, "HSE06-D3(BJ)": 0.06, "rev-vdW-DF2": 0.27, "RPBE": 0.73}], "agreement": {"margin": 0.03, "all methods but RPBE": {"on_each_member's_sign": {"agree": 4, "disagree": 0}, "on_each_pair's_order": {"agree": 3, "disagree": 0, "too_close_to_tell": 3}}, "all methods": {"on_each_member's_sign": {"agree": 4, "disagree": 0}, "on_each_pair's_order": {"agree": 3, "disagree": 0, "too_close_to_tell": 3}}, "HSE06-D3(BJ) against r²SCAN+rVV10": {"on_each_member's_sign": {"agree": 4, "disagree": 0}, "on_each_pair's_order": {"agree": 3, "disagree": 0, "too_close_to_tell": 3}, "mean_difference": -0.015, "mean_absolute_difference_as_percent_of_the_mean_size": 13.6, "mean_absolute_difference_in_changes_between_members_as_percent_of_their_mean_size": 29.4}, "rev-vdW-DF2 against r²SCAN+rVV10": {"on_each_member's_sign": {"agree": 4, "disagree": 0}, "on_each_pair's_order": {"agree": 4, "disagree": 0, "too_close_to_tell": 2}, "mean_difference": 0.217, "mean_absolute_difference_as_percent_of_the_mean_size": 197.7, "mean_absolute_difference_in_changes_between_members_as_percent_of_their_mean_size": 8.8}, "RPBE against r²SCAN+rVV10": {"on_each_member's_sign": {"agree": 4, "disagree": 0}, "on_each_pair's_order": {"agree": 4, "disagree": 0, "too_close_to_tell": 2}, "mean_difference": 0.693, "mean_absolute_difference_as_percent_of_the_mean_size": 629.5, "mean_absolute_difference_in_changes_between_members_as_percent_of_their_mean_size": 44.1}}}, {"quantity": "the adsorption energy, in eV", "methods_and_checks": ["Plane-wave PAW DFT on slabs in the DFT code, with no zero-point terms. A learned potential proposed the structures, r²SCAN+rVV10 converged them, and any other method is a single point on those. This sort of step missed our check against measurements. Against 3 measured activation energies of hydrides' and HCl's sticking on Si(001) and Ge(001), with zero-point terms added and the lowest of our mechanisms for each, r²SCAN+rVV10 was off by 0.33 eV on average (98% of their mean size), and too low in each. On the same structures the error was 0.26 eV (77%) in HSE06-D3(BJ), 0.21 eV (62%) in rev-vdW-DF2, 0.19 eV (57%) in RPBE. An apparent activation energy of sticking is only a rough measure of the saddle's energy from the gas. RPBE has no dispersion term, so can put a state that dispersion binds, as it does a large adsorbed molecule, far too high. The methods' agreement is therefore also counted without it."], "members": [{"member": "strained by −3.0% in its plane", "r²SCAN+rVV10": -0.51, "HSE06-D3(BJ)": -0.62, "rev-vdW-DF2": -0.39, "RPBE": 0.2}, {"member": "strained by −1.5% in its plane", "r²SCAN+rVV10": -0.52, "HSE06-D3(BJ)": -0.63, "rev-vdW-DF2": -0.4, "RPBE": 0.19}, {"member": "none", "r²SCAN+rVV10": -0.5, "HSE06-D3(BJ)": -0.64, "rev-vdW-DF2": -0.38, "RPBE": 0.27}, {"member": "strained by +1.5% in its plane", "r²SCAN+rVV10": -0.52, "HSE06-D3(BJ)": -0.64, "rev-vdW-DF2": -0.4, "RPBE": 0.25}], "agreement": {"margin": 0.03, "all methods but RPBE": {"on_each_member's_sign": {"agree": 4, "disagree": 0}, "on_each_pair's_order": {"agree": 0, "disagree": 0, "too_close_to_tell": 6}}, "all methods": {"on_each_member's_sign": {"agree": 0, "disagree": 4}, "on_each_pair's_order": {"agree": 0, "disagree": 0, "too_close_to_tell": 6}}, "HSE06-D3(BJ) against r²SCAN+rVV10": {"on_each_member's_sign": {"agree": 4, "disagree": 0}, "on_each_pair's_order": {"agree": 0, "disagree": 0, "too_close_to_tell": 6}, "mean_difference": -0.12, "mean_absolute_difference_as_percent_of_the_mean_size": 23.4, "mean_absolute_difference_in_changes_between_members_as_percent_of_their_mean_size": null}, "rev-vdW-DF2 against r²SCAN+rVV10": {"on_each_member's_sign": {"agree": 4, "disagree": 0}, "on_each_pair's_order": {"agree": 0, "disagree": 0, "too_close_to_tell": 6}, "mean_difference": 0.12, "mean_absolute_difference_as_percent_of_the_mean_size": 23.4, "mean_absolute_difference_in_changes_between_members_as_percent_of_their_mean_size": null}, "RPBE against r²SCAN+rVV10": {"on_each_member's_sign": {"agree": 0, "disagree": 4}, "on_each_pair's_order": {"agree": 0, "disagree": 0, "too_close_to_tell": 6}, "mean_difference": 0.74, "mean_absolute_difference_as_percent_of_the_mean_size": 144.4, "mean_absolute_difference_in_changes_between_members_as_percent_of_their_mean_size": null}}}, {"quantity": "the reaction energy, in eV", "methods_and_checks": ["Plane-wave PAW DFT on slabs in the DFT code, with no zero-point terms. A learned potential proposed the structures, r²SCAN+rVV10 converged them, and any other method is a single point on those. This sort of step missed our check against measurements. Against 3 measured activation energies of hydrides' and HCl's sticking on Si(001) and Ge(001), with zero-point terms added and the lowest of our mechanisms for each, r²SCAN+rVV10 was off by 0.33 eV on average (98% of their mean size), and too low in each. On the same structures the error was 0.26 eV (77%) in HSE06-D3(BJ), 0.21 eV (62%) in rev-vdW-DF2, 0.19 eV (57%) in RPBE. An apparent activation energy of sticking is only a rough measure of the saddle's energy from the gas. RPBE has no dispersion term, so can put a state that dispersion binds, as it does a large adsorbed molecule, far too high. The methods' agreement is therefore also counted without it."], "members": [{"member": "strained by −3.0% in its plane", "r²SCAN+rVV10": -1.6, "HSE06-D3(BJ)": -1.69, "rev-vdW-DF2": -1.21, "RPBE": -0.73}, {"member": "strained by −1.5% in its plane", "r²SCAN+rVV10": -1.65, "HSE06-D3(BJ)": -1.74, "rev-vdW-DF2": -1.26, "RPBE": -0.74}, {"member": "none", "r²SCAN+rVV10": -1.61, "HSE06-D3(BJ)": -1.69, "rev-vdW-DF2": -1.23, "RPBE": -0.79}, {"member": "strained by +1.5% in its plane", "r²SCAN+rVV10": -1.62, "HSE06-D3(BJ)": -1.68, "rev-vdW-DF2": -1.24, "RPBE": -0.81}], "agreement": {"margin": 0.03, "all methods but RPBE": {"on_each_member's_sign": {"agree": 4, "disagree": 0}, "on_each_pair's_order": {"agree": 1, "disagree": 0, "too_close_to_tell": 5}}, "all methods": {"on_each_member's_sign": {"agree": 4, "disagree": 0}, "on_each_pair's_order": {"agree": 0, "disagree": 2, "too_close_to_tell": 4}}, "HSE06-D3(BJ) against r²SCAN+rVV10": {"on_each_member's_sign": {"agree": 4, "disagree": 0}, "on_each_pair's_order": {"agree": 2, "disagree": 0, "too_close_to_tell": 4}, "mean_difference": -0.08, "mean_absolute_difference_as_percent_of_the_mean_size": 4.9, "mean_absolute_difference_in_changes_between_members_as_percent_of_their_mean_size": null}, "rev-vdW-DF2 against r²SCAN+rVV10": {"on_each_member's_sign": {"agree": 4, "disagree": 0}, "on_each_pair's_order": {"agree": 1, "disagree": 0, "too_close_to_tell": 5}, "mean_difference": 0.385, "mean_absolute_difference_as_percent_of_the_mean_size": 23.8, "mean_absolute_difference_in_changes_between_members_as_percent_of_their_mean_size": null}, "RPBE against r²SCAN+rVV10": {"on_each_member's_sign": {"agree": 4, "disagree": 0}, "on_each_pair's_order": {"agree": 0, "disagree": 1, "too_close_to_tell": 5}, "mean_difference": 0.853, "mean_absolute_difference_as_percent_of_the_mean_size": 52.6, "mean_absolute_difference_in_changes_between_members_as_percent_of_their_mean_size": null}}}]}